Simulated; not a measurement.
{"formula": "Rb3Ce2TbS6", "space_group": "C2/m", "property": "band gap", "method": {"name": "HSE06, without phonons or spin–orbit coupling", "program": "our DFT code", "known_error": "We have no test on such magnets, and in our tests on 44 magnetic insulators of 3d metals HSE06 missed the measured gap by 0.7 eV on average."}, "notes": ["The least direct gap is taken within one spin.", "Real 4f levels can lie within the gap, and absorb light below it.", "Coordinates of k are in the reciprocal axes of the conventional cell.", "The remaining notes are on the crystal's structure and ground state.", "Tb is calculated as trivalent, with its 4f electrons held in the core, so their moment and levels are left out. Its PAW file is pslibrary's, regenerated with an added f projector that was set by agreement with VASP.", "r²SCAN leaves the 4f electron of trivalent Ce at the Fermi level, which can make an insulator a metal. A partly filled 4f shell has several states in r²SCAN, and a calculation can end in one that is up to 0.1 eV per atom above the lowest.", "r²SCAN+rVV10 can choose the wrong magnetic order, or give one to a crystal that really has none."], "caution": "The crystal's structure or ground state is in some doubt; see the notes after the results.", "values": {"band_gap_eV": 2.93, "gap_type": "indirect, but nearly direct", "valence_top_at": "zone-boundary point k = (0, 0, 0.5)", "conduction_bottom_at": "zone-boundary point k = (0, 1, 0)", "least_direct_gap_eV": 2.96, "least_direct_gap_at": "zone-boundary point k = (0, 1, 0)"}, "structure": {"cell": {"a": 7.241, "b": 12.542, "c": 7.98, "beta": 107.61}, "sites": [["Rb", "2a", 0, 0, 0], ["Rb", "4g", 0, 0.3322, 0], ["Ce", "4h", 0, 0.1666, 0.5], ["Tb", "2d", 0, 0.5, 0.5], ["S", "4i", 0.2416, 0, 0.6978], ["S", "8j", 0.228, 0.3378, 0.6974]], "relaxed_in": "r²SCAN+rVV10", "starting_structure": "a calculated one from the Alexandria database"}, "ground_state": {"method": "r²SCAN+rVV10", "program": "our DFT code", "energy_above_hull_meV_per_atom": 3, "band_gap_eV": 0.75, "magnetic_order_without_the_4f_moments_of_Tb": "ferromagnetic", "kind_of_order_is_decided_in_this_method": false}, "notes_on_the_results": {"notes": ["Both edges belong to the majority spin.", "The remaining notes are on the crystal's structure and ground state.", "The magnetic order is undecided, since the lowest states are too close to rank with confidence.", "The gap depends on the order: in r²SCAN+rVV10 and on the same k-points, another state, with opposed spins and no net moment, has a gap that is 0.11 eV wider."]}, "run_times": {"this_property": ["Our DFT code, HSE06 single point with band energies (12 atoms, 3×3×3 k-mesh, bands at 5 k-points, spin-polarised): 5.6 min on 16 vCPUs (Intel Xeon)."]}}